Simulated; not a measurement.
{"formula": "NiAl2O4", "space_group": "P4_122", "property": "infrared spectrum", "method": {"name": "r²SCAN+U (U = 2.4 eV on Ni), from the harmonic vibrations at Γ and the Born charges, with those charges from Berry phases, and with the electronic permittivity in HSE06", "program": "dft", "known_error": "In our tests of r²SCAN on 200 measured infrared and Raman lines of 41 crystals, half of the frequencies were within 1.6% and nine in ten within 7%, soft ones worst, but no intensity was compared with a measurement; none of those tests was on a magnet."}, "notes": ["In our tests HSE06's electronic permittivity was 5% below the measured one in MnO, and 7 to 25% below PBEsol+U's in four oxides.", "By symmetry, the optical modes are 9A1 + 10B1 + 11B2, seen in Raman spectra alone; 11A2, seen in infrared spectra alone; and 20E, seen in both Raman and infrared spectra.", "Only a few kinds of bond are examined in naming a mode's motion, so it may also stretch others.", "The lines are at their harmonic, transverse frequencies. Stability away from Γ wasn't calculated. Intensities are areas, averaged over directions and for a mole of the formula as it's written. A relative one has the largest as 100, and is null where symmetry forbids the line. Brackets give the direction of the field that is absorbed. Only the main shares of the kinetic energy are given.", "The remaining notes are on the crystal's structure and ground state.", "In our tests on oxides of divalent Mn or Ni, the gap in r²SCAN with a U was mostly too narrow, by up to 1.8 eV.", "r²SCAN+U can choose the wrong magnetic order, or give one to a crystal that really has none."], "structure": {"cell": {"a": 5.699, "c": 7.998}, "sites": [["Ni", "4a", 0, 0.247, 0], ["Al", "4b", 0.5, 0.2457, 0], ["Al", "4c", 0.2551, 0.2551, 0.375], ["O", "8d", 0.0103, 0.2671, 0.7428], ["O", "8d", 0.2662, 0.4915, 0.9883]], "relaxed_in": "r²SCAN+U (U = 2.4 eV on Ni)", "starting_structure": "a calculated one from the Open Quantum Materials Database"}, "values": {"infrared_active_lines": 31, "strongest_line_cm-1": 473, "its_intensity_km_per_mol": 897, "total_intensity_km_per_mol": 4891, "highest_polar_longitudinal_frequency_cm-1": 855, "lines": [{"frequency_cm-1": 172, "symmetry": "B1", "relative_intensity": null, "raman_active": true, "kinetic_energy": "Ni 79%"}, {"frequency_cm-1": 184, "symmetry": "A2 (∥ c)", "relative_intensity": 0, "raman_active": false, "kinetic_energy": "Ni 65%, O 22%"}, {"frequency_cm-1": 186, "symmetry": "B2", "relative_intensity": null, "raman_active": true, "kinetic_energy": "Ni 66%, O 21%"}, {"frequency_cm-1": 186, "symmetry": "A1", "relative_intensity": null, "raman_active": true, "kinetic_energy": "Ni 61%, Al 20%, O 19%"}, {"frequency_cm-1": 192, "symmetry": "E (⊥ c)", "relative_intensity": 0, "raman_active": true, "kinetic_energy": "Ni 83%"}, {"frequency_cm-1": 233, "symmetry": "E (⊥ c)", "relative_intensity": 2, "raman_active": true, "kinetic_energy": "Ni 79%"}, {"frequency_cm-1": 237, "symmetry": "B1", "relative_intensity": null, "raman_active": true, "kinetic_energy": "Al 65%, O 27%"}, {"frequency_cm-1": 243, "symmetry": "B2", "relative_intensity": null, "raman_active": true, "kinetic_energy": "Ni 78%"}, {"frequency_cm-1": 255, "symmetry": "A2 (∥ c)", "relative_intensity": 0, "raman_active": false, "kinetic_energy": "Ni 51%, Al 35%"}, {"frequency_cm-1": 273, "symmetry": "E (⊥ c)", "relative_intensity": 0, "raman_active": true, "kinetic_energy": "Al 42%, Ni 41%, O 16%"}, {"frequency_cm-1": 290, "symmetry": "B2", "relative_intensity": null, "raman_active": true, "kinetic_energy": "Al 57%, O 39%"}, {"frequency_cm-1": 295, "symmetry": "A2 (∥ c)", "relative_intensity": 0, "raman_active": false, "kinetic_energy": "Al 63%, O 33%"}, {"frequency_cm-1": 311, "symmetry": "A2 (∥ c)", "relative_intensity": 4, "raman_active": false, "kinetic_energy": "O 52%, Al 38%"}, {"frequency_cm-1": 312, "symmetry": "B1", "relative_intensity": null, "raman_active": true, "kinetic_energy": "Al 52%, O 47%"}, {"frequency_cm-1": 314, "symmetry": "E (⊥ c)", "relative_intensity": 0, "raman_active": true, "kinetic_energy": "Al 54%, O 43%"}, {"frequency_cm-1": 315, "symmetry": "A1", "relative_intensity": null, "raman_active": true, "kinetic_energy": "Al 53%, Ni 33%"}, {"frequency_cm-1": 331, "symmetry": "E (⊥ c)", "relative_intensity": 0, "raman_active": true, "kinetic_energy": "Al 69%, O 26%"}, {"frequency_cm-1": 345, "symmetry": "E (⊥ c)", "relative_intensity": 0, "raman_active": true, "kinetic_energy": "O 56%, Al 42%"}, {"frequency_cm-1": 360, "symmetry": "B2", "relative_intensity": null, "raman_active": true, "kinetic_energy": "Al 54%, O 27%, Ni 19%"}, {"frequency_cm-1": 362, "symmetry": "A1", "relative_intensity": null, "raman_active": true, "kinetic_energy": "O 98%"}, {"frequency_cm-1": 370, "symmetry": "E (⊥ c)", "relative_intensity": 0, "raman_active": true, "kinetic_energy": "O 72%, Al 23%"}, {"frequency_cm-1": 375, "symmetry": "A2 (∥ c)", "relative_intensity": 7, "raman_active": false, "kinetic_energy": "O 87%"}, {"frequency_cm-1": 386, "symmetry": "B2", "relative_intensity": null, "raman_active": true, "kinetic_energy": "O 97%"}, {"frequency_cm-1": 387, "symmetry": "E (⊥ c)", "relative_intensity": 3, "raman_active": true, "kinetic_energy": "O 77%"}, {"frequency_cm-1": 412, "symmetry": "E (⊥ c)", "relative_intensity": 56, "raman_active": true, "kinetic_energy": "O 57%, Al 26%, Ni 17%"}, {"frequency_cm-1": 432, "symmetry": "A2 (∥ c)", "relative_intensity": 32, "raman_active": false, "kinetic_energy": "O 74%, Ni 19%"}, {"frequency_cm-1": 439, "symmetry": "B2", "relative_intensity": null, "raman_active": true, "kinetic_energy": "O 68%, Ni 22%"}, {"frequency_cm-1": 441, "symmetry": "B1", "relative_intensity": null, "raman_active": true, "kinetic_energy": "O 56%, Al 35%"}, {"frequency_cm-1": 441, "symmetry": "A2 (∥ c)", "relative_intensity": 27, "raman_active": false, "kinetic_energy": "O 78%"}, {"frequency_cm-1": 442, "symmetry": "E (⊥ c)", "relative_intensity": 6, "raman_active": true, "kinetic_energy": "O 85%"}, {"frequency_cm-1": 450, "symmetry": "B2", "relative_intensity": null, "raman_active": true, "kinetic_energy": "O 60%, Al 35%"}, {"frequency_cm-1": 453, "symmetry": "A1", "relative_intensity": null, "raman_active": true, "kinetic_energy": "Al 56%, O 43%"}, {"frequency_cm-1": 456, "symmetry": "B1", "relative_intensity": null, "raman_active": true, "kinetic_energy": "O 83%, Al 16%"}, {"frequency_cm-1": 462, "symmetry": "A1", "relative_intensity": null, "raman_active": true, "kinetic_energy": "O 87%"}, {"frequency_cm-1": 473, "symmetry": "E (⊥ c)", "relative_intensity": 100, "raman_active": true, "kinetic_energy": "O 55%, Al 44%"}, {"frequency_cm-1": 496, "symmetry": "A2 (∥ c)", "relative_intensity": 35, "raman_active": false, "kinetic_energy": "O 50%, Al 49%", "motion": "stretches Al–O"}, {"frequency_cm-1": 498, "symmetry": "B1", "relative_intensity": null, "raman_active": true, "kinetic_energy": "O 70%, Al 30%", "motion": "stretches Al–O"}, {"frequency_cm-1": 506, "symmetry": "E (⊥ c)", "relative_intensity": 34, "raman_active": true, "kinetic_energy": "O 65%, Al 27%"}, {"frequency_cm-1": 526, "symmetry": "E (⊥ c)", "relative_intensity": 0, "raman_active": true, "kinetic_energy": "O 49%, Al 47%", "motion": "stretches Al–O"}, {"frequency_cm-1": 543, "symmetry": "E (⊥ c)", "relative_intensity": 0, "raman_active": true, "kinetic_energy": "O 95%", "motion": "stretches Al–O"}, {"frequency_cm-1": 545, "symmetry": "A2 (∥ c)", "relative_intensity": 1, "raman_active": false, "kinetic_energy": "Al 86%", "motion": "stretches Al–O"}, {"frequency_cm-1": 559, "symmetry": "B2", "relative_intensity": null, "raman_active": true, "kinetic_energy": "Al 68%, O 30%", "motion": "stretches Al–O"}, {"frequency_cm-1": 577, "symmetry": "A1", "relative_intensity": null, "raman_active": true, "kinetic_energy": "O 98%"}, {"frequency_cm-1": 577, "symmetry": "B2", "relative_intensity": null, "raman_active": true, "kinetic_energy": "O 74%, Al 25%", "motion": "stretches Al–O"}, {"frequency_cm-1": 586, "symmetry": "B1", "relative_intensity": null, "raman_active": true, "kinetic_energy": "O 78%, Al 21%"}, {"frequency_cm-1": 593, "symmetry": "E (⊥ c)", "relative_intensity": 0, "raman_active": true, "kinetic_energy": "O 80%, Al 20%"}, {"frequency_cm-1": 604, "symmetry": "B1", "relative_intensity": null, "raman_active": true, "kinetic_energy": "O 87%", "motion": "stretches Al–O"}, {"frequency_cm-1": 606, "symmetry": "E (⊥ c)", "relative_intensity": 38, "raman_active": true, "kinetic_energy": "O 52%, Al 47%", "motion": "stretches Al–O"}, {"frequency_cm-1": 626, "symmetry": "A1", "relative_intensity": null, "raman_active": true, "kinetic_energy": "O 76%, Al 23%", "motion": "stretches Al–O"}, {"frequency_cm-1": 632, "symmetry": "A2 (∥ c)", "relative_intensity": 45, "raman_active": false, "kinetic_energy": "O 73%, Al 27%", "motion": "stretches Al–O"}, {"frequency_cm-1": 643, "symmetry": "B1", "relative_intensity": null, "raman_active": true, "kinetic_energy": "O 69%, Al 31%", "motion": "stretches Al–O"}, {"frequency_cm-1": 671, "symmetry": "E (⊥ c)", "relative_intensity": 74, "raman_active": true, "kinetic_energy": "O 79%, Al 21%", "motion": "stretches Al–O"}, {"frequency_cm-1": 681, "symmetry": "B2", "relative_intensity": null, "raman_active": true, "kinetic_energy": "O 75%, Al 25%", "motion": "stretches Al–O"}, {"frequency_cm-1": 690, "symmetry": "E (⊥ c)", "relative_intensity": 43, "raman_active": true, "kinetic_energy": "O 74%, Al 25%", "motion": "stretches Al–O"}, {"frequency_cm-1": 697, "symmetry": "A1", "relative_intensity": null, "raman_active": true, "kinetic_energy": "O 67%, Al 33%", "motion": "stretches Al–O"}, {"frequency_cm-1": 700, "symmetry": "A2 (∥ c)", "relative_intensity": 29, "raman_active": false, "kinetic_energy": "O 71%, Al 29%", "motion": "stretches Al–O"}, {"frequency_cm-1": 724, "symmetry": "B1", "relative_intensity": null, "raman_active": true, "kinetic_energy": "O 70%, Al 30%", "motion": "stretches Al–O"}, {"frequency_cm-1": 731, "symmetry": "E (⊥ c)", "relative_intensity": 6, "raman_active": true, "kinetic_energy": "O 89%", "motion": "stretches Al–O"}, {"frequency_cm-1": 742, "symmetry": "B2", "relative_intensity": null, "raman_active": true, "kinetic_energy": "O 98%", "motion": "stretches Al–O"}, {"frequency_cm-1": 770, "symmetry": "A1", "relative_intensity": null, "raman_active": true, "kinetic_energy": "O 100%", "motion": "stretches Al–O"}, {"frequency_cm-1": 801, "symmetry": "E (⊥ c)", "relative_intensity": 0, "raman_active": true, "kinetic_energy": "O 73%, Al 27%", "motion": "stretches Al–O"}]}, "ground_state": {"method": "r²SCAN+U", "program": "dft", "energy_above_hull_meV_per_atom": 0, "magnetic_order": "antiferromagnetic"}, "notes_on_the_results": {"notes": ["The Born charges, as means over directions and each element's atoms, are 1.89 for Ni, 2.95 for Al and −1.95 for O."]}, "run_times": {"this_property": ["r²SCAN+U finite-difference Γ-point phonons with their ground state (56 atoms, 3×3×3 k-mesh, spin-polarised): 54 min on 16 vCPUs (AMD EPYC).", "r²SCAN+U single point with Berry-phase polarisation, 22 runs (56 atoms, 3×3×3 k-mesh, spin-polarised): 2.7 to 5.7 min each on 16 vCPUs (AMD EPYC), summing to 1.7 h.", "HSE06 single point (56 atoms, 8 k-points, spin-polarised): 83 s on 16 vCPUs (AMD EPYC).", "HSE06 DFPT permittivity and Born charges with their ground state (56 atoms, 8 k-points, spin-polarised): 29 min on 32 vCPUs (AMD EPYC).", "Together these used 58 vCPU-hours."]}}